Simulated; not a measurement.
{"property": "capture of carriers at a defect's level", "host": "wurtzite GaN", "formula": "GaN", "space_group": "P6_3mc", "defect": "P on a site of N next to an interstitial F", "symbol": "P_N–F_i", "level": "(+2/+1)", "method": "Every value is calculated by DFT, and not measured, in our plane-wave PAW DFT code. Each is under its method's name: the screened hybrid HSE06; DD-r²SCAN, which is r²SCAN with a share of 1/ε∞ = 0.184 of unscreened exact exchange; the middle-range hybrid HISS; or plain r²SCAN, whose gap is too narrow. The cell has 156 sites, on r²SCAN's lattice, with one mean-value k-point and smooth cutoffs centred on 510 eV (HSE06 and HISS) and 570 eV (DD-r²SCAN and r²SCAN). Each charge's start came from a search of many sites, shapes and spins in r²SCAN and HSE06, on an earlier build. HSE06 relaxed those starts. To find two states that a downhill path joins, one charge's structure is then given the other charge and relaxed. Each method relaxed both states at those spins, and followed each along the line through the minima, with closed shells kept unpolarised. Lower electronic states were searched for at both minima's structures, and not at the other points. The points take a looser SCF tolerance than the default, which moved a test's energy by under 0.2 meV. Where the carrier leaves its orbital on the defect, the difference of the two curves is extended as a straight line. Levels have Kumagai and Oba's correction (Phys. Rev. B 89, 195205), and count from that method's own band edges. The ions beyond the cell are added, as a second vibration that a point charge displaces, to the relaxation energies, Huang–Rhys factors, light, barriers and cross-sections. Cross-sections follow Alkauskas, Yan and Van de Walle (Phys. Rev. B 90, 075202), on each method's anharmonic curves. All take HSE06's electron–phonon coupling with the bands within 26 meV of the edge, uncorrected for the cell's charge, and a point charge's Sommerfeld factor at HSE06's harmonic mean mass. That analysis is by our own code. There is no spin–orbit coupling, dispersion term, vibrational entropy or narrowing of the gap by vibrations.", "lab_check": {"result": "This kind missed most of the marks that were set before it was compared with measurements. Only its levels passed. The figures are HSE06's, mostly for Si, Ge and GaN, and no gate oxide or silicon nitride was checked.", "levels": "Passed in HSE06 and DD-r²SCAN, and missed in the other two. 55 of 57 were found, and missed by 0.13 eV on average (10% of the gap), and by up to 0.67. DD-r²SCAN's missed by 0.13, HISS's by 0.18 and r²SCAN's by 0.28. Differences within a host missed by 0.14 eV, which is 90% of their mean size, though those over 0.2 eV had the right sign in 93% of pairs. The only three in oxides (Ga₂O₃ and ZnO) were all about 0.4 eV too shallow (34 to 71% of their depth). HSE06's gaps of GaN and AlN are 8% too narrow, and the other hybrids' 5 to 16% too wide. Oxides' gaps may be further off.", "relaxation_energies": "Missed. 20 were too large by 0.17 eV on average (53% of the measured mean), as an offset and not a factor, and the other hybrids' were larger still. In GaN about 0.07 eV of that comes from how the measured ones are defined. Changes within a host were good to 28%, and those over 0.1 eV had the right sign in 96% of pairs. Ten phonon energies were 37% too low, largely as they leave out the ions beyond the cell.", "light": "Missed. All 16 energies were too low, by 0.45 eV on average (17%; DD-r²SCAN's missed by 12% and HISS's by 11%) and by up to 1.3 in ZnO, though changes over 0.2 eV within a host all had the right sign. Ten widths in GaN were within 11% on average, but their order was unreliable.", "cross_sections": "Missed badly. 30 of 44 got a value. The 16 that release under three times their relaxation energy were off by a median factor of 10, and by up to 10⁵. The other 14 were off by a median factor of about 6,000, and by up to 10¹⁰ or more, nearly all too low, as were all 7 at attractive centres.", "barriers": "Missed. The cross-sections' own had a value for only 11, which missed by 0.02 eV on average, or as much as their size. Of the 16 classical barriers on the curves, 8 were under 0.1 eV, and the rest were 0.12 to 2.3 eV. So a high barrier or a small cross-section here doesn't show that the real capture is slow."}, "known_error": "A random sample, of 69 levels of 25 defects, was repeated in HSE06 in a cell about twice as large, at one k-point. In gaps over 2 eV the levels moved by 0.3% of the gap on average, the relaxation energies by 1.5% of their mean and the barriers by 5% of theirs. In narrower gaps those were 1.3%, 7% and 27%, the last mostly in a few cases. Cross-sections typically moved under twofold, but at worst by over 10⁵ (in Ge). By the later, fuller set of those repeats, about one in nine distances between the minima, and one in seven Huang–Rhys factors, moved by 10% or more. Searching 26 crossings in all coordinates changed their barriers by about 20% of their mean, and lowered 5 by over 0.1 eV. In a small cell, VASP's HSE06 repeated 172 sums of the two relaxation energies to 0.3% of their mean in the wider gaps, and to 0.5% in the narrower. In one more it ended in another electronic state, and was 55% higher. A barrier that rests on an extended curve is rough. Searching 61 defects again, with three times the random moves, found a lower state at 7 of their 183 stable charges (4%).", "definitions": "Q is the mass-weighted distance along the straight line from the higher charge's minimum (x = 0) to the lower's (x = 1). A charge's relaxation energy is its energy at the other's structure above its own minimum. Its phonon energy is from the cell's curvature along Q about that minimum, and its Huang–Rhys factor counts the phonons in its relaxation. A barrier on the curves is the least classical energy at which the two states meet, with the carrier at its band's edge. Tunnelling or a crossing off the line can make a real activation energy far lower, and a repulsive centre's field adds to it. Marcus's is (released − λ)²/4λ, for the mean relaxation energy λ, where the two are within twofold. A capture is inverted if it releases more than the final charge's relaxation energy. Light's energies are vertical ones, between the level and that band's edge. They're given where they lie in the gap and both charges keep the carrier on the defect, and don't show that it glows. A width is at half height, for a Gaussian. It takes one vibration along the line for all those in the cell, and so is narrower than they would give wherever soft and stiff ones both take part. A cross-section is for direct capture by many phonons alone, into one final structure, and is the coefficient over √(3kT/m), with the density-of-states mass. It leaves out capture through excited or hydrogen-like states, other vibrations, Auger capture and light, so a real one can be far larger. The carrier is taken to be in its band, though many oxides trap holes by themselves. A host's atom between the sites, with an empty site beside it, has sometimes just swung aside by about 1 Å, with its bonds whole. A small v is a vacancy.", "notes_with_values_in_HSE06_unless_they_name_another_method": ["Some of these results are doubtful; see the notes after them."], "band_gap_eV": {"HSE06": 3.21, "DD-r²SCAN": 3.69, "HISS": 4.06, "r²SCAN": 2.36}, "level_above_valence_band_eV": {"HSE06": 1.6, "DD-r²SCAN": 1.88, "HISS": 2.03, "r²SCAN": 1.1}, "distance_between_the_minima_u½Å": {"HSE06": 2.97, "DD-r²SCAN": 2.79, "HISS": 2.74, "r²SCAN": 2.95}, "longest_move_of_an_atom_Å": {"HSE06": 0.37, "DD-r²SCAN": 0.34, "HISS": 0.34, "r²SCAN": 0.37}, "part_of_each_relaxation_energy_from_ions_beyond_the_cell_eV": 0.14, "states": [{"charge": 2, "net_spin_μB": 1, "structure_in_HSE06": "One P lies between the sites, with 1 N at 1.69 Å and 4 Ga at 2.14 to 2.66 Å. One F lies 0.73 Å from a 4-fold site of N, with 2 Ga at 1.93 Å and 1 P at 2.37 Å. Those two atoms are 2.37 Å apart. Of the host's other atoms, these have drawn apart: Ga–N from 1.95 to 2.90 Å.", "relaxation_energy_eV": {"HSE06": 0.78, "DD-r²SCAN": 0.79, "HISS": 0.83, "r²SCAN": 0.75}, "phonon_energy_meV": {"HSE06": 25, "DD-r²SCAN": 27, "HISS": 28, "r²SCAN": 24}, "Huang_Rhys_factor": {"HSE06": 27.0, "DD-r²SCAN": 26.0, "HISS": 26.0, "r²SCAN": 26.0}}, {"charge": 1, "net_spin_μB": 0, "structure_in_HSE06": "One P lies between the sites, with 1 N at 1.79 Å and 3 Ga at 2.11 to 2.51 Å. One F lies 0.84 Å from a 4-fold site of N, with 2 Ga at 1.90 to 1.91 Å and 1 P at 2.41 Å. Those two atoms are 2.41 Å apart. Of the host's other atoms, these have drawn apart: Ga–N from 1.95 to 2.87 Å.", "relaxation_energy_eV": {"HSE06": 0.65, "DD-r²SCAN": 0.65, "HISS": 0.68, "r²SCAN": 0.61}, "phonon_energy_meV": {"HSE06": 25, "DD-r²SCAN": 26, "HISS": 27, "r²SCAN": 25}, "Huang_Rhys_factor": {"HSE06": 22.0, "DD-r²SCAN": 21.0, "HISS": 21.0, "r²SCAN": 21.0}}], "electron_capture": {"reaction": "P_N–F_i(+2) + e⁻ → P_N–F_i(+1)", "centre": "attractive", "energy_released_eV": {"HSE06": 1.61, "DD-r²SCAN": 1.81, "HISS": 2.02, "r²SCAN": 1.26}, "Marcus's_barrier_eV": {"HSE06": 0.28, "DD-r²SCAN": 0.41, "HISS": 0.54, "r²SCAN": 0.13}, "emitted_light_eV": {"HSE06": 0.96, "DD-r²SCAN": 1.16, "HISS": 1.35, "r²SCAN": 0.65}, "its_width_at_0_K_eV": {"HSE06": 0.33, "DD-r²SCAN": 0.34, "HISS": 0.35, "r²SCAN": 0.33}, "absorbed_light_that_frees_the_carrier_eV": {"HSE06": 2.39, "DD-r²SCAN": 2.59, "HISS": 2.85, "r²SCAN": 2.01}, "doubts_on_the_cross_section": "With the coupling at P_N–F_i(+2) instead, HSE06 gives 5.1e-21 cm². An attractive centre often captures much faster through its hydrogen-like states.", "direct_multiphonon_cross_section_at_300_K_cm²": {"HSE06": 7.5e-19, "DD-r²SCAN": 1.6e-20, "HISS": 3.2e-22, "r²SCAN": 1.6e-16}, "its_range_among_the_hybrids_in_decades": 3.4, "in_HSE06": {"coupling_eV_per_u½Å": 0.018, "coupling_taken_at": "P_N–F_i(+1)", "Sommerfeld_factor_at_300_K": 15.0, "coefficient_at_300_K_cm³_per_s": 1.9e-11, "cross_section_cm²": {"150 K": 5.2e-19, "450 K": 1.6e-18}, "its_activation_energy_near_300_K_eV": 0.03}}, "hole_capture": {"reaction": "P_N–F_i(+1) + h⁺ → P_N–F_i(+2)", "centre": "repulsive", "energy_released_eV": {"HSE06": 1.6, "DD-r²SCAN": 1.88, "HISS": 2.03, "r²SCAN": 1.1}, "barrier_on_the_curves_eV": {"r²SCAN": 0.05}, "Marcus's_barrier_eV": {"HSE06": 0.28, "DD-r²SCAN": 0.47, "HISS": 0.55, "r²SCAN": 0.07}, "emitted_light_eV": {"HSE06": 0.82, "DD-r²SCAN": 1.1, "HISS": 1.21, "r²SCAN": 0.35}, "its_width_at_0_K_eV": {"HSE06": 0.4, "DD-r²SCAN": 0.41, "HISS": 0.42}, "absorbed_light_that_frees_the_carrier_eV": {"HSE06": 2.25, "DD-r²SCAN": 2.53, "HISS": 2.71, "r²SCAN": 1.71}, "doubts_on_the_cross_section": "With the coupling at P_N–F_i(+1) instead, HSE06 gives 2.2e-21 cm².", "direct_multiphonon_cross_section_at_300_K_cm²": {"HSE06": 2.5e-20, "DD-r²SCAN": 5.4e-22, "HISS": 1.3e-22, "r²SCAN": 2.8e-18}, "its_range_among_the_hybrids_in_decades": 2.3, "in_HSE06": {"coupling_eV_per_u½Å": 0.0075, "coupling_taken_at": "P_N–F_i(+2)", "Sommerfeld_factor_at_300_K": 0.0056, "coefficient_at_300_K_cm³_per_s": 2.5e-13, "cross_section_cm²": {"150 K": 1.3e-21, "450 K": 1.6e-19}, "its_activation_energy_near_300_K_eV": 0.12}}, "agreement_between_methods": {"the_level_lies": {"in the gap's lower half": "HSE06 and r²SCAN", "in the gap's upper half": "DD-r²SCAN and HISS"}, "the_lower_barrier_on_the_curves_is": {"the hole's": "HSE06, DD-r²SCAN, HISS and r²SCAN"}, "the_electron's_capture_is": {"inverted": "HSE06, DD-r²SCAN, HISS and r²SCAN"}, "the_hole's_capture_is": {"inverted": "HSE06, DD-r²SCAN, HISS and r²SCAN"}, "range_of_λ_among_the_hybrids_as_percent_of_its_mean": 5}, "atoms_in_HSE06": {"orbital_that_takes_the_carrier": "By Löwdin's projections at x = 0.5 and one k-point, which can make like atoms differ, it has 61% on P1 (mostly p) and 9% on N1 (mostly p), and 3% on the half of the atoms that is furthest from the defect.", "bonds_and_near_distances_that_change_most_Å_from_+2_to_+1": ["Ga5–P1 2.659 → 2.857", "Ga6–P1 2.660 → 2.512", "N1–P1 1.692 → 1.790", "Ga7–N2 1.943 → 2.015", "N1–Ga5 1.993 → 1.937", "Ga4–P1 2.288 → 2.241"], "columns": "atom | place at x = 0, in Å from the defect's middle | move to x = 1, in Å | moments at x = 0 and 1, in μB | Bader charges likewise", "nearest_atoms": ["P1 | 0.71 -0.41 -0.85 | 0.12 0.34 0.07 | 0.55 0.00 | 0.36 -0.12", "F1 | -0.71 0.41 0.85 | -0.04 0.04 0.09 | 0.01 0.00 | -0.83 -0.84", "N1 | 1.71 -0.98 -2.10 | -0.01 0.05 0.01 | 0.11 0.00 | -1.86 -1.79", "Ga1 | -2.06 -0.92 1.20 | 0.01 0.00 -0.01 | 0.01 0.00 | 1.75 1.75", "Ga2 | -0.23 2.24 1.20 | 0.02 0.02 0.01 | 0.01 0.00 | 1.75 1.75", "Ga3 | -0.80 0.47 -2.09 | -0.03 -0.06 0.10 | 0.03 0.00 | 1.46 1.40", "Ga4 | 1.71 -0.99 1.12 | -0.04 0.01 -0.03 | 0.01 0.00 | 1.57 1.52", "Ga5 | 1.51 -2.87 -1.48 | -0.03 0.10 0.00 | 0.03 0.00 | 1.69 1.70", "Ga6 | 3.24 0.12 -1.47 | 0.00 0.01 0.00 | 0.03 0.00 | 1.69 1.69", "Ga7 | 1.40 2.84 -1.51 | -0.03 -0.12 0.03 | 0.01 0.00 | 1.71 1.70", "N2 | 1.42 4.68 -2.14 | -0.01 -0.05 0.02 | 0.00 0.00 | -1.68 -1.68"]}, "curves_in_HSE06": {"columns": "x | Q in u½Å | the cell's energy in eV above its own minimum, of P_N–F_i(+2) | of P_N–F_i(+1). Brackets mark a point that the curve leaves out, as one charge's electrons are changing their state there or before it, and a dash one that wasn't obtained.", "points": ["-1.81 | -5.39 | 2.607 | (3.765)", "-1.37 | -4.08 | 1.421 | 2.484", "-0.93 | -2.78 | 0.623 | 1.607", "-0.47 | -1.39 | 0.148 | 0.969", "0.00 | 0.00 | 0.000 | 0.502", "0.25 | 0.74 | 0.040 | 0.304", "0.50 | 1.49 | 0.160 | 0.145", "0.75 | 2.23 | 0.359 | 0.039", "1.00 | 2.97 | 0.639 | 0.000", "1.48 | 4.41 | 1.415 | 0.173", "1.88 | 5.59 | 2.295 | 0.631", "2.27 | 6.76 | (3.213) | 1.432", "2.66 | 7.90 | – | 2.643"]}, "host_crystal": {"primitive_cell_Å": ["3.1839 0.0000 0.0000", "-1.5920 2.7574 0.0000", "0.0000 0.0000 5.1846"], "supercell_matrix": [[3, -1, 1], [-2, -3, 2], [1, -2, -2]], "nearest_image_Å": 12.6, "means_over_directions_in_r²SCAN": {"optical_permittivity": 5.43, "static_permittivity": 9.95, "mean_longitudinal_optical_phonon_meV": 91}, "masses_of_one_band_and_valley_in_HSE06": {"electron": {"density_of_states": 0.2, "harmonic_mean": 0.2}, "hole": {"density_of_states": 1.4, "harmonic_mean": 0.51}}}, "notes_on_the_results": {"notes_with_values_in_HSE06_unless_they_name_another_method": ["In P_N–F_i(+2), P has left its site.", "P_N–F_i(+2) is never the lowest charge (a negative U), by at least 0.25 eV: +3 and +1 are equal at 0.96 eV from the valence band's edge.", "This P_N–F_i(+1) lies 0.89 eV above the lowest that was found at that charge, and so is metastable. The level between the two charges' lowest states is at 0.71 eV from the valence band's edge.", "In P_N–F_i(+1), P has left its site."]}, "run_times": ["HSE06 relaxation and search for lower electronic states in our DFT code, 4 runs (157 atoms): 21 to 51 s each on one H100.", "HSE06 in our DFT code: both charges' relaxations, the points of both curves, and the searches for lower electronic states (157 atoms): 182 s on one H100.", "HSE06 relaxation of the perfect supercell, and band edges in the primitive cell, in our DFT code (156 atoms): 16 s on one H200.", "HSE06 electron–phonon couplings with the band edges in our DFT code (157 atoms): 123 s on one H100.", "DD-r²SCAN in our DFT code: both charges' relaxations, the points of both curves, and the searches for lower electronic states (157 atoms): 239 s on one H100.", "DD-r²SCAN relaxation of the perfect supercell, and band edges in the primitive cell, in our DFT code (156 atoms): 23 s on one H200.", "HISS in our DFT code: both charges' relaxations, the points of both curves, and the searches for lower electronic states (157 atoms): 256 s on one H100.", "HISS relaxation of the perfect supercell, and band edges in the primitive cell, in our DFT code (156 atoms): 27 s on one H200.", "r²SCAN in our DFT code: both charges' relaxations, the points of both curves, and the searches for lower electronic states (157 atoms): 954 s on 32 vCPUs (AMD EPYC 9755).", "r²SCAN relaxation of the perfect supercell, and band edges in the primitive cell, in our DFT code (156 atoms): 24 s on 32 vCPUs (AMD EPYC)."]}